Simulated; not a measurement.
{"formula": "SrSb2F12", "space_group": "P-1", "property": "electric field gradients and quadrupole couplings", "method": {"name": "r²SCAN+rVV10", "program": "dft", "known_error": "In our tests on 74 crystals, 83 quadrupole couplings of various elements lay typically 10% from the measured ones, and within 25% four times in five, though small ones can be far off."}, "notes": ["The gradients are for atoms at rest. Vzz is the tensor's principal value of largest size. A coupling is the size of eQVzz/h, for the isotope's tabulated quadrupole moment Q (Stone, IAEA, INDC(NDS)-0833, 2021). A site's number counts its element's sites in the structure's order.", "Spin–orbit coupling is left out, which can move the gradients at and beside Sb. In our tests it moved some heavy elements' by next to nothing, and Bi's in Bi₂Se₃ by over half.", "The remaining notes are on the crystal's structure and ground state.", "The gap of a halide in r²SCAN+rVV10 is typically 25 to 35% too narrow, by our tests."], "caution": "The crystal's structure or ground state is in some doubt; see the notes after the results.", "structure": {"cell": {"a": 4.785, "b": 4.815, "c": 8.762, "alpha": 100.92, "beta": 91.37, "gamma": 97.77}, "sites": [["Sr", "1a", 0, 0, 0], ["Sb", "2i", 0.4113, 0.3062, 0.7246], ["F", "2i", 0.1704, 0.9541, 0.717], ["F", "2i", 0.1295, 0.4531, 0.8615], ["F", "2i", 0.2404, 0.4049, 0.555], ["F", "2i", 0.3559, 0.3358, 0.2115], ["F", "2i", 0.3041, 0.8594, 0.3832], ["F", "2i", 0.4425, 0.7946, 0.0872]], "relaxed_in": "r²SCAN+rVV10", "starting_structure": "a guess, made by putting other elements into another crystal's structure, and relaxing or resizing it with learned potentials"}, "values": {"sites": {"Sr": {"Vzz_1e21_V_per_m2": -2.74, "asymmetry": 0.5, "isotope": "87Sr", "quadrupole_coupling_size_MHz": 20.2, "highest_NQR_line_MHz": 3.3}, "Sb": {"Vzz_1e21_V_per_m2": 3.56, "asymmetry": 0.61, "Vzz_axis": "at 78° to its shortest bond (to F)", "isotope": "121Sb", "quadrupole_coupling_size_MHz": 46.8, "highest_NQR_line_MHz": 13.2}, "F1": {"Vzz_1e21_V_per_m2": 14.8, "asymmetry": 0.2}, "F2": {"Vzz_1e21_V_per_m2": 13.6, "asymmetry": 0.32}, "F3": {"Vzz_1e21_V_per_m2": 18.2, "asymmetry": 0.02}, "F4": {"Vzz_1e21_V_per_m2": 16.1, "asymmetry": 0.07}, "F5": {"Vzz_1e21_V_per_m2": 17.2, "asymmetry": 0.06}, "F6": {"Vzz_1e21_V_per_m2": 13.3, "asymmetry": 0.31}}}, "ground_state": {"method": "r²SCAN+rVV10", "program": "dft", "energy_above_hull_meV_per_atom": 0, "magnetic_order": "none"}, "notes_on_the_results": {"notes": ["By Löwdin's projections, Sb's p orbital along the axis of Vzz holds 0.49 electrons, and the two across it 0.49 each on average. These counts move charge from anions to cations, so they compare only between sites with like neighbours, and to about 0.03 electron. In our tests an imbalance of under 0.2 electron followed the gradient poorly.", "The remaining notes are on the crystal's structure and ground state.", "The crystal's relaxation moved far from the starting structure."]}, "run_times": {"this_property": ["r²SCAN+rVV10 single point with electric field gradients (15 atoms, 216 k-points): 13 s on 16 vCPUs (AMD EPYC).", "r²SCAN+rVV10 single point (15 atoms, 216 k-points): 14 s on 16 vCPUs (AMD EPYC).", "Together these used 7.2 vCPU-minutes."]}}